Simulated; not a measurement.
{"series": "recombinative desorption, as the site's atoms change (reaction: Br* + H* → HBr(g); crystal: Si; face: (001)-2×1; cover of the other sites: none; site: neighbouring atoms of two dimers in one row)", "what_changes": "the site's atoms", "about": "These values are gathered from the members' own records, and the series may have further members that aren't given here. A pair of members is compared in the methods that have both. The methods disagree on it if two put it in opposite orders, each by more than any stated margin, and it's otherwise too close to tell if one is within that margin. Signs are counted likewise. A percentage is null where the mean size is within the margin. Agreement between methods doesn't show that they're right.", "quantities": [{"quantity": "the largest rise on the whole way from the reactants to the products, any desorption included, in eV", "methods_and_checks": ["Plane-wave PAW DFT on slabs in the DFT code, with no zero-point terms. A learned potential proposed the structures, r²SCAN+rVV10 converged them, and any other method is a single point on those. This sort of step missed our check against measurements. Against 6 measured barriers to the desorption of H₂ from Si, Ge and diamond, and of HCl and HBr from Ge, with zero-point terms added and the lowest of our mechanisms for each, r²SCAN+rVV10 was off by 0.33 eV on average (15% of their mean size), and too high in 4. On the same structures the error was 0.34 eV (15%) in HSE06-D3(BJ), 0.43 eV (19%) in rev-vdW-DF2, 0.49 eV (21%) in RPBE. Of 8 differences over 0.3 eV between those cases, r²SCAN+rVV10 had the right sign in 8, and was off by 0.63 eV (39%) on average. Most of the references rest on desorption peaks with an assumed prefactor, and are uncertain by about 15%. The largest misses, on diamond, are each for one mechanism. RPBE has no dispersion term, so can put a state that dispersion binds, as it does a large adsorbed molecule, far too high. The methods' agreement is therefore also counted without it."], "members": [{"member": "at neighbouring atoms of two dimers in one row (Ge–Br and Ge–H)", "note": "No path was found."}, {"member": "at neighbouring atoms of two dimers in one row (Si–Br and Ge–H)", "note": "No saddle was found. Its own record lists a doubt.", "r²SCAN+rVV10": 2.42, "HSE06-D3(BJ)": 2.36, "rev-vdW-DF2": 1.92, "RPBE": 1.55}, {"member": "at neighbouring atoms of two dimers in one row (Si–Br and Si–H)", "note": "No saddle was found.", "r²SCAN+rVV10": 2.86, "HSE06-D3(BJ)": 2.78, "rev-vdW-DF2": 2.41, "RPBE": 2.07}], "agreement": {"margin": 0.03, "all methods but RPBE": {"on_each_member's_sign": {"agree": 2, "disagree": 0}, "on_each_pair's_order": {"agree": 1, "disagree": 0}}, "all methods": {"on_each_member's_sign": {"agree": 2, "disagree": 0}, "on_each_pair's_order": {"agree": 1, "disagree": 0}}, "HSE06-D3(BJ) against r²SCAN+rVV10": {"on_each_member's_sign": {"agree": 2, "disagree": 0}, "on_each_pair's_order": {"agree": 1, "disagree": 0}, "mean_difference": -0.07, "mean_absolute_difference_as_percent_of_the_mean_size": 2.7, "mean_absolute_difference_in_changes_between_members_as_percent_of_their_mean_size": 4.5}, "rev-vdW-DF2 against r²SCAN+rVV10": {"on_each_member's_sign": {"agree": 2, "disagree": 0}, "on_each_pair's_order": {"agree": 1, "disagree": 0}, "mean_difference": -0.475, "mean_absolute_difference_as_percent_of_the_mean_size": 18.0, "mean_absolute_difference_in_changes_between_members_as_percent_of_their_mean_size": 11.4}, "RPBE against r²SCAN+rVV10": {"on_each_member's_sign": {"agree": 2, "disagree": 0}, "on_each_pair's_order": {"agree": 1, "disagree": 0}, "mean_difference": -0.83, "mean_absolute_difference_as_percent_of_the_mean_size": 31.4, "mean_absolute_difference_in_changes_between_members_as_percent_of_their_mean_size": 18.2}}}, {"quantity": "the reaction energy, in eV", "methods_and_checks": ["Plane-wave PAW DFT on slabs in the DFT code, with no zero-point terms. A learned potential proposed the structures, r²SCAN+rVV10 converged them, and any other method is a single point on those. This sort of step missed our check against measurements. Against 6 measured barriers to the desorption of H₂ from Si, Ge and diamond, and of HCl and HBr from Ge, with zero-point terms added and the lowest of our mechanisms for each, r²SCAN+rVV10 was off by 0.33 eV on average (15% of their mean size), and too high in 4. On the same structures the error was 0.34 eV (15%) in HSE06-D3(BJ), 0.43 eV (19%) in rev-vdW-DF2, 0.49 eV (21%) in RPBE. Of 8 differences over 0.3 eV between those cases, r²SCAN+rVV10 had the right sign in 8, and was off by 0.63 eV (39%) on average. Most of the references rest on desorption peaks with an assumed prefactor, and are uncertain by about 15%. The largest misses, on diamond, are each for one mechanism. RPBE has no dispersion term, so can put a state that dispersion binds, as it does a large adsorbed molecule, far too high. The methods' agreement is therefore also counted without it."], "members": [{"member": "at neighbouring atoms of two dimers in one row (Ge–Br and Ge–H)", "note": "Its own record lists a doubt.", "r²SCAN+rVV10": 2.04, "HSE06-D3(BJ)": 2.0, "rev-vdW-DF2": 1.54, "RPBE": 1.18}, {"member": "at neighbouring atoms of two dimers in one row (Si–Br and Ge–H)", "note": "Its own record lists a doubt.", "r²SCAN+rVV10": 2.42, "HSE06-D3(BJ)": 2.36, "rev-vdW-DF2": 1.92, "RPBE": 1.55}, {"member": "at neighbouring atoms of two dimers in one row (Si–Br and Si–H)", "r²SCAN+rVV10": 2.86, "HSE06-D3(BJ)": 2.78, "rev-vdW-DF2": 2.41, "RPBE": 2.07}], "agreement": {"margin": 0.03, "all methods but RPBE": {"on_each_member's_sign": {"agree": 3, "disagree": 0}, "on_each_pair's_order": {"agree": 3, "disagree": 0}}, "all methods": {"on_each_member's_sign": {"agree": 3, "disagree": 0}, "on_each_pair's_order": {"agree": 3, "disagree": 0}}, "HSE06-D3(BJ) against r²SCAN+rVV10": {"on_each_member's_sign": {"agree": 3, "disagree": 0}, "on_each_pair's_order": {"agree": 3, "disagree": 0}, "mean_difference": -0.06, "mean_absolute_difference_as_percent_of_the_mean_size": 2.5, "mean_absolute_difference_in_changes_between_members_as_percent_of_their_mean_size": 4.9}, "rev-vdW-DF2 against r²SCAN+rVV10": {"on_each_member's_sign": {"agree": 3, "disagree": 0}, "on_each_pair's_order": {"agree": 3, "disagree": 0}, "mean_difference": -0.483, "mean_absolute_difference_as_percent_of_the_mean_size": 19.8, "mean_absolute_difference_in_changes_between_members_as_percent_of_their_mean_size": 6.1}, "RPBE against r²SCAN+rVV10": {"on_each_member's_sign": {"agree": 3, "disagree": 0}, "on_each_pair's_order": {"agree": 3, "disagree": 0}, "mean_difference": -0.84, "mean_absolute_difference_as_percent_of_the_mean_size": 34.4, "mean_absolute_difference_in_changes_between_members_as_percent_of_their_mean_size": 9.8}}}]}